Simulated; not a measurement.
{"material": "amorphous TiO₂", "defect": "F in place of O", "method": "These results are calculated by density functional theory, in the hybrid HSE06 unless a key names another functional. The film is modelled by 6 periodic cells, with no surface, which were chosen from 8 for a low energy and a wide gap. First the learned potential PET-MAD-S 1.6 quenched them from the melt at about 50 K/ps, with springs to keep hot anions from pairing. r²SCAN then aged each by keeping whichever of over 100 local disturbances lowered it, and r²SCAN+rVV10 relaxed it to zero stress. Plain r²SCAN then relaxed its atoms once more. Each site is a random O atom of a cell. The film only relaxes about the defect, and isn't melted or annealed with it, so an impurity that was there during growth may be bonded otherwise. Our plane-wave PAW DFT code relaxed each charge at fixed volume and spin, first in r²SCAN (500 eV) from distorted starts and from the neighbouring charges' structures, and then in HSE06 (450 eV) from the best of those, at Γ. Spin–orbit coupling and zero-point motion are left out. Charged cells have Kumagai and Oba's correction, and vertical levels that of Gake et al., both in our own code, with the film's dielectric constants from perturbation theory in r²SCAN, at Γ in one to three of its cells.", "known_error": "In our tests, mostly on vacancies, H and main-group guests in oxides and nitrides, a site's thermodynamic level in HSE06 moved by 0.05 eV in VASP at the same structures (root mean square), by 0.2 in a cell four times as large, and by 0.2 with 60% more starts, which moved a mean of six sites by 0.1. Most hardly moved, and a few by 1 eV or more. Those starts moved HSE06's vertical levels by 0.4 eV, and formation energies in both HSE06 and r²SCAN by 0.2, apart from two sites in Si₃N₄. Where we compared them, HSE06's gaps of such cells lay from about 1.5 eV under measured ones (SiO₂ and AlN) to about 1 over (Nb₂O₅), so whether a level near an edge is in a real film's gap isn't settled.", "check_against_measurements": "In HSE06, eleven vertical levels in amorphous oxides were 0.9 eV from measured absorption, photoemission and detrapping energies (root mean square), which misses our bar of 0.6, though an absorption also has the attraction that these leave out. The error in a change was 1.2 eV, against 2.1 for predicting none. HSE06's thermodynamic levels in two silicate glasses failed against redox potentials in melts: under 80% of pairs were in order, and changes were worse than predicting none. A melt compensates each charge and these cells don't, and the errors follow the defect's charge, by about 1 eV for each unit.", "definitions": "A level is the Fermi level at which two relaxed charges are equal in energy, whatever barrier lies between them. A vertical level keeps the atoms of its first charge, and has no attraction between electron and hole. Each method's edges are its own highest filled and lowest empty levels of the same cell with nothing added. They can be tail states, and they and the film's own traps can lie on the miscoordinated atoms that a fast quench leaves. U is the level at which a charge gains an electron less that at which it loses one. It is given only at sites where every carrier is on or beside the defect, so its mean needn't be the difference of the mean levels. A carrier counts as spread if under about half of it lies in a sphere of 15 atoms' volume. So small a cell can't hold a shallow, hydrogen-like state. A state with no unpaired electron is spin-restricted. Each method has its own state of each charge, which is the lowest that it found, except that one with a spread carrier has to be 0.7 eV lower to count, and one with a carrier trapped elsewhere 0.5 eV. Charges that weren't tried can be lower, as the film itself can trap further carriers. A bond is any contact within 0.45 Å of the covalent radii's sum that no third atom bridges at over 80°. Formation energies have the Fermi level at the method's own valence edge, and exchange atoms with F₂ molecules and O₂ molecules. They leave out what the glass itself gained, where undoing the defect shows a gain. An atom's spin or share is that in its Voronoi cell.", "charges_tried": ["+1", "0", "−1"], "site": "2 of 6", "place_angstrom": [2.38, 2.29, 10.95], "bonds_of_the_O_that_was_there_in_r2scan": "Ti at 1.77, Ti at 1.85 Å", "the_host_cells_atoms_by_number_of_bonds_in_r2scan": {"O": {"2": 16, "3": 46, "4": 10}, "Ti": {"5": 8, "6": 26, "7": 2}}, "structure_before_relaxing_made_from_the_r2scan_host": {"lattice_angstrom": [[10.793, -0.065, -0.27], [-0.067, 10.968, -0.284], [-0.276, -0.288, 10.715]], "positions_angstrom": {"O1": [7.68, 6.9, 1.8], "O2": [7.91, 8.21, 5.47], "O3": [10.62, 1.47, -0.19], "O4": [2.48, 8.18, 9.56], "O5": [7.06, 0.1, 5.81], "O6": [9.34, 9.24, 10.44], "O7": [0.48, 2.34, 2.52], "O8": [8.64, 2.74, 4.87], "O9": [9.69, 10.28, 5.7], "O10": [10.11, 0.92, 4.14], "O11": [2.57, 9.88, 7.36], "O12": [8.84, 8.46, 7.78], "O13": [8.07, 4.98, 10.7], "O14": [4.33, 8.24, 6.93], "O15": [4.32, 9.82, 9.29], "O16": [4.97, 2.05, 4.67], "O17": [9.86, 8.01, 3.84], "O18": [8.25, 10.81, 8.24], "O19": [2.88, 0.3, 4.16], "O20": [3.62, 3.24, 7.32], "O21": [2.43, 6.11, 8.13], "O22": [8.29, 9.58, 2.93], "O23": [10.29, 6.23, 5.7], "O24": [3.7, 8.66, 4.06], "O25": [3.19, 6.56, 1.28], "O26": [7.42, 1.4, 3.32], "O27": [0.3, 3.58, 5.52], "O28": [8.16, 3.48, 1.76], "O29": [8.43, 4.74, 6.47], "O30": [6.6, 2.62, 6.76], "O31": [1.12, 6.57, 0.01], "O32": [5.7, 4.17, 8.3], "O33": [7.05, 7.51, 9.61], "O34": [1.03, 5.68, 3.93], "O35": [1.36, 1.11, 6.26], "O36": [6.39, 9.19, 7.71], "O37": [5.96, 7.65, 3.84], "O38": [5.81, 10.2, 2.46], "O39": [5.01, 2.38, 9.98], "O40": [9.69, 2.17, 7.36], "O41": [9.18, 0.67, 1.75], "O42": [7.97, 2.4, 9.58], "O43": [7.0, 10.34, -0.1], "O44": [4.77, 6.48, 9.31], "O45": [5.75, 0.61, 8.55], "O46": [2.72, 3.16, 4.46], "O47": [0.59, 8.34, 7.14], "O48": [8.39, 5.83, 3.86], "O49": [1.73, 4.38, 1.92], "O50": [5.93, 4.85, 0.42], "O51": [4.22, 0.58, 0.74], "O52": [0.42, 10.17, 2.49], "O53": [2.4, 7.18, 5.72], "O54": [1.58, -0.3, 0.36], "O55": [0.13, 0.1, 8.54], "O56": [4.55, 3.57, 2.22], "O57": [5.46, 7.79, 1.02], "O58": [10.3, 5.99, 1.4], "O59": [1.02, 9.45, 4.84], "O60": [9.71, 6.04, 8.53], "O61": [3.93, 5.65, 4.1], "O62": [3.25, 9.34, 1.69], "O63": [4.84, 5.87, 6.65], "O64": [3.21, 4.57, 9.9], "O65": [4.19, 0.79, 6.79], "O66": [9.92, 4.03, 3.16], "O67": [1.45, 7.81, 3.03], "O68": [10.62, 3.69, 10.07], "O69": [6.11, 4.32, 4.86], "O70": [7.11, 6.44, 7.26], "O71": [6.73, 1.64, 0.95], "Ti72": [6.8, 1.71, 5.08], "Ti73": [9.37, 1.26, 8.88], "Ti74": [3.12, 1.49, 5.43], "Ti75": [2.88, 6.72, -0.52], "Ti76": [1.0, 2.9, 0.78], "Ti77": [0.69, 7.38, 4.84], "Ti78": [9.46, 4.66, 4.98], "Ti79": [4.55, 10.14, 7.52], "Ti80": [5.34, 11.38, 10.14], "Ti81": [0.75, 10.3, 6.89], "Ti82": [3.88, 4.9, 8.06], "Ti83": [4.17, 7.09, 5.09], "Ti84": [10.0, 9.93, 3.7], "Ti85": [7.85, 7.73, 3.62], "Ti86": [5.73, 7.37, 8.01], "Ti87": [4.15, 3.65, 0.41], "Ti88": [9.19, 2.19, 3.0], "Ti89": [4.51, 3.84, 3.96], "Ti90": [1.5, 6.31, 1.97], "Ti91": [8.02, 9.75, 6.44], "Ti92": [6.54, 4.63, 6.6], "Ti93": [3.15, 10.07, -0.01], "Ti94": [9.02, 6.75, 7.08], "Ti95": [10.62, 10.78, 0.53], "Ti96": [1.13, 3.84, 3.64], "Ti97": [7.22, 3.37, 0.14], "Ti98": [9.9, 5.3, 10.18], "Ti99": [4.94, 8.68, 2.54], "Ti100": [7.38, 0.04, 2.01], "Ti101": [5.18, 2.3, 7.91], "Ti102": [2.29, 7.95, 7.55], "Ti103": [6.54, 6.63, 0.21], "Ti104": [10.45, 1.89, 5.76], "Ti105": [2.18, 9.62, 3.31], "Ti106": [7.88, 9.18, 9.34], "Ti107": [8.73, 5.3, 2.02], "F108": [2.38, 2.29, 10.95]}}, "gap_in_hse06_ev": 4.27, "gap_in_r2scan_ev": 3.01, "levels": [{"charges": "+1/0", "above_valence_edge_in_hse06_ev": 3.79, "below_conduction_edge_in_hse06_ev": 0.48, "above_valence_edge_in_r2scan_ev": 3.14, "notes_on_hse06": ["Here the spin changes on the atoms beside the F, and hardly on the F itself."]}, {"charges": "0/−1", "above_valence_edge_in_hse06_ev": 3.75, "below_conduction_edge_in_hse06_ev": 0.52, "above_valence_edge_in_r2scan_ev": 2.67, "notes_on_hse06": ["Here the spin changes on the atoms beside the F, and hardly on the F itself."]}, {"charges": "+1/−1", "above_valence_edge_in_hse06_ev": 3.77, "below_conduction_edge_in_hse06_ev": 0.5, "above_valence_edge_in_r2scan_ev": 2.91}], "vertical_levels": [{"from_charge": "0", "to_charge": "+1", "above_valence_edge_in_hse06_ev": 2.38, "below_conduction_edge_in_hse06_ev": 1.89}, {"from_charge": "−1", "to_charge": "0", "above_valence_edge_in_hse06_ev": 2.66, "below_conduction_edge_in_hse06_ev": 1.61}], "u_by_charge_in_hse06_ev": {"0": -0.04}, "states_in_hse06": [{"charge": "+1", "unpaired_electrons": 0, "lowest_of_the_charges_tried_at_fermi_levels": "below 3.77 eV", "formation_energy_in_hse06_ev": -4.35, "formation_energy_in_r2scan_ev": -3.5, "correction_included_in_hse06_ev": -0.01, "bonds_of_the_added_F": "Ti at 1.80, Ti at 2.26 Å", "unpaired_electrons_tried_in_either_method": [0], "starts": {"HSE06": 1, "r²SCAN": 8}, "largest_force_ev_per_angstrom": 0.034, "relaxed_positions_of_atoms_that_moved_over_0.15_angstrom": {"O4": [2.58, 8.17, 9.67], "O8": [8.49, 2.75, 4.75], "O13": [8.18, 5.13, 10.63], "O15": [4.22, 10.01, 9.27], "O20": [3.54, 3.29, 7.13], "O26": [7.3, 1.41, 3.11], "O28": [8.34, 3.51, 1.59], "O32": [5.62, 4.04, 8.33], "O33": [6.99, 7.72, 9.68], "O39": [4.25, 2.11, 9.56], "O42": [8.17, 2.4, 9.5], "O43": [7.02, 10.7, -0.04], "O47": [0.58, 8.4, 7.39], "O50": [6.03, 4.93, 0.31], "O51": [4.32, 0.53, 0.88], "O53": [2.27, 7.17, 5.84], "O56": [4.5, 3.73, 2.2], "O64": [3.34, 4.51, 9.95], "O70": [7.1, 6.37, 7.42], "O71": [6.23, 2.46, 0.47], "Ti73": [9.49, 1.22, 8.79], "Ti75": [3.06, 6.68, -0.47], "Ti80": [5.22, 11.55, 10.06], "Ti83": [3.99, 7.06, 5.25], "Ti87": [4.64, 3.66, 0.37], "Ti97": [7.57, 3.65, -0.07], "Ti98": [10.06, 5.4, 10.14], "Ti100": [7.45, -0.15, 2.14], "Ti101": [5.02, 2.2, 7.84], "Ti102": [2.26, 7.96, 7.71], "Ti103": [6.57, 6.79, 0.22], "F108": [2.4, 2.26, 11.18]}}, {"charge": "0", "unpaired_electrons": 1, "carriers": "on or beside the defect", "formation_energy_in_hse06_ev": -0.56, "formation_energy_in_r2scan_ev": -0.36, "bonds_of_the_added_F": "Ti at 1.83, Ti at 2.16 Å", "atoms_with_most_spin": [{"atom": "Ti87", "spin": 0.86, "from_the_added_atom_angstrom": 2.2, "bonds": "O at 1.87, O at 1.92, O at 2.00, O at 2.01, F at 2.16 Å"}], "other_minima": [{"uncorrected_energy_over_this_in_hse06_ev": -0.21, "unpaired_electrons": 1, "carriers": "some trapped elsewhere in the film"}], "unpaired_electrons_tried_in_either_method": [1], "starts": {"HSE06": 3, "r²SCAN": 13}, "largest_force_ev_per_angstrom": 0.017, "relaxed_positions_of_atoms_that_moved_over_0.15_angstrom": {"O47": [0.57, 8.4, 7.32], "O56": [4.61, 3.6, 2.36], "Ti83": [4.02, 7.08, 5.2], "Ti87": [4.32, 3.83, 0.53]}}, {"charge": "−1", "unpaired_electrons": 2, "carriers": "on or beside the defect", "lowest_of_the_charges_tried_at_fermi_levels": "above 3.77 eV", "formation_energy_in_hse06_ev": 3.19, "formation_energy_in_r2scan_ev": 2.32, "correction_included_in_hse06_ev": 0.01, "bonds_of_the_added_F": "Ti at 1.87, Ti at 2.09 Å", "atoms_with_most_spin": [{"atom": "Ti87", "spin": 0.86, "from_the_added_atom_angstrom": 2.1, "bonds": "O at 1.88, O at 1.93, O at 2.00, O at 2.02, F at 2.09 Å"}, {"atom": "Ti76", "spin": 0.84, "from_the_added_atom_angstrom": 1.9, "bonds": "F at 1.87, O at 1.92, O at 1.94, O at 1.99, O at 2.06 Å"}], "other_minima": [{"uncorrected_energy_over_this_in_hse06_ev": -0.32, "unpaired_electrons": 2, "carriers": "some trapped elsewhere in the film"}, {"uncorrected_energy_over_this_in_hse06_ev": 0.21, "unpaired_electrons": 0, "carriers": "some trapped elsewhere in the film"}, {"uncorrected_energy_over_this_in_hse06_ev": 0.39, "unpaired_electrons": 2, "carriers": "some trapped elsewhere in the film"}], "unpaired_electrons_tried_in_either_method": [0, 2], "starts": {"HSE06": 4, "r²SCAN": 17}, "largest_force_ev_per_angstrom": 0.044, "relaxed_positions_of_atoms_that_moved_over_0.15_angstrom": {"O47": [0.57, 8.41, 7.35], "O56": [4.64, 3.58, 2.37], "Ti77": [0.66, 7.32, 4.69], "Ti83": [4.0, 7.08, 5.2], "Ti87": [4.31, 3.81, 0.54], "F108": [2.4, 2.31, 10.79]}}]}